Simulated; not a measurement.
{"formula": "Ni3PdO6", "space_group": "R3", "property": "lattice thermal conductivity", "of": {"temperature_K": 600}, "method": {"name": "the phonons' Boltzmann equation with three-phonon, four-phonon and isotope scattering but none by spins, and wave-like tunnelling between branches, on forces from r²SCAN+U", "program": "The DFT code, phono3py 4.13 and FourPhonon 1.3, with our own scripts for the force constants", "known_error": "In our test of r²SCAN near 300 K on 44 crystals that are bonded in three dimensions, it lay typically 13% above single crystals' measured values and 50% above polycrystals', and one in ten was off by a factor of 2. None of those was a metal or a magnet, or held hydrogen."}, "notes": ["Ni and Pd are ordered here on sites with like surroundings, over which a real sample may mix them at random. The conductivity is the ordered model's. Scattering by disorder is left out, so the disordered alloy's may be several times lower, above all where it mixes unlike masses.", "The conductivity is a mean over directions, for the perfect lattice as it is at 0 K, whether or not that survives to this temperature.", "The forces are those of the ferromagnetic state that was calculated, at 0 K. Heat that the spins carry is left out, and so is their scattering of phonons. That scattering would lower the lattice's part, above all where the spins are disordered. In our test at 300 K, MnF₂, MnO and MnTe, and NiO and Fe₂O₃ with a U, came out at 0.7 to 1.4 times their measured conductivities, but Cr₂O₃ at 3.4 times.", "The strongest bonds set the cubic forces' share, which says little of a loosely held atom.", "The carriers' medians are weighted by the heat that each mode carries, and that of the free path needn't be the product of the other two. These medians follow whichever modes still carry the heat, so more scattering can raise them.", "Branches are counted from the lowest at each wavevector.", "The phonons' mesh has 1,089 wavevectors, and a listed mode's share of the heat is that of all its equivalent wavevectors together. The modes nearest Γ also stand for the longer waves that the mesh misses, so their shares, and those of the lowest frequencies, depend on the mesh.", "Tunnelling between branches is in the conductivity, and is left out of the shares of the heat and of the medians.", "An element's sites are numbered in the order in which the structure lists them.", "The heat capacity and the diffusivity too are the vibrations' alone.", "Wavevectors q are in the reciprocal axes of the conventional cell.", "The remaining notes are on the crystal's structure and ground state.", "In our tests on oxides of divalent Mn or Ni, the gap in r²SCAN with a U was mostly too narrow, by up to 1.8 eV.", "r²SCAN+U can choose the wrong magnetic order, or give one to a crystal that really has none."], "caution": "Some of these results are doubtful; see the notes after them.", "values": {"conductivity_W_per_m_K": 8.8, "conductivity_by_axis_W_per_m_K": {"a": 9.2, "b": 9.2, "c": 8.1}, "isotopically_pure_conductivity_W_per_m_K": 8.9, "conductivity_in_100_nm_grains_W_per_m_K": 6.1, "conductivity_by_axis_within_one_100_nm_grain_W_per_m_K": {"a": 6.3, "b": 6.3, "c": 5.5}, "frequency_below_which_heat_is_carried_in_100_nm_grains_cm-1": {"50%": 113, "90%": 210}, "percent_of_heat_by_the_lowest_three_branches_in_100_nm_grains": 83, "lattice_thermal_diffusivity_mm2_per_s": 2.2, "isochoric_heat_capacity_MJ_per_m3_K": 3.93, "heat_carriers": {"median_free_path_nm": 30, "median_speed_km_per_s": 3.7, "median_lifetime_ps": 6.1, "percent_of_heat_capacity_that_carries_half_the_heat": 0.85}, "frequency_below_which_heat_is_carried_cm-1": {"50%": 92, "90%": 179}, "percent_of_heat_by_frequency_cm-1": {"0 to 50": 16, "50 to 75": 21, "75 to 100": 18, "100 to 125": 15, "125 to 150": 13, "150 to 175": 6, "175 to 200": 3, "200 to 225": 2, "225 to 250": 2, "over 250": 4}, "percent_of_heat_by_branch": {"1": 29, "2": 26, "3": 33, "4": 4, "5": 1, "6": 2, "7 to 30": 6}, "modes_that_carry_the_most_heat": [{"branch": 3, "at": "q = (1/11, 0, 0)", "equivalent_wavevectors": 6, "frequency_cm-1": 51, "speed_km_per_s": 7.1, "lifetime_ps": 34, "percent_of_heat": 7.8}, {"branch": 3, "at": "q = (0, 0, 1/3)", "equivalent_wavevectors": 2, "frequency_cm-1": 54, "speed_km_per_s": 6.5, "lifetime_ps": 44, "percent_of_heat": 3.8}, {"branch": 2, "at": "q = (1/11, 0, 0)", "equivalent_wavevectors": 6, "frequency_cm-1": 29, "speed_km_per_s": 4.1, "lifetime_ps": 39, "percent_of_heat": 3.0}, {"branch": 1, "at": "q = (1/11, 0, 1/3)", "equivalent_wavevectors": 6, "frequency_cm-1": 39, "speed_km_per_s": 3.6, "lifetime_ps": 42, "percent_of_heat": 2.5}, {"branch": 1, "at": "q = (0, 1/11, 1/3)", "equivalent_wavevectors": 6, "frequency_cm-1": 38, "speed_km_per_s": 3.5, "lifetime_ps": 41, "percent_of_heat": 2.3}, {"branch": 3, "at": "q = (1/11, 1/11, 0)", "equivalent_wavevectors": 6, "frequency_cm-1": 87, "speed_km_per_s": 7.0, "lifetime_ps": 12, "percent_of_heat": 2.2}, {"branch": 1, "at": "q = (1/11, 0, 0)", "equivalent_wavevectors": 6, "frequency_cm-1": 25, "speed_km_per_s": 3.6, "lifetime_ps": 36, "percent_of_heat": 2.1}, {"branch": 2, "at": "q = (0, 1/11, 1/3)", "equivalent_wavevectors": 6, "frequency_cm-1": 42, "speed_km_per_s": 4.0, "lifetime_ps": 28, "percent_of_heat": 2.0}], "heat_capacity_weighted_anharmonic_linewidth_percent_of_frequency": 2.0, "cubic_forces_at_classical_thermal_displacements_percent_of_harmonic": 19, "four_phonon_percent_of_heat_carrying_phonons_scattering": 5, "tunnelling_percent_of_conductivity": 4}, "structure": {"cell": {"a": 4.979, "c": 13.544}, "sites": [["Ni", "3a", 0, 0, 0], ["Ni", "3a", 0, 0, 0.1977], ["Ni", "3a", 0, 0, 0.4869], ["Pd", "3a", 0, 0, 0.6855], ["O", "9b", 0.0015, 0.2972, 0.0887], ["O", "9b", 0.0224, 0.6983, 0.5941]], "relaxed_in": "r²SCAN+U (U = 2.4 eV on Ni)", "starting_structure": "a calculated one from the Alexandria database"}, "ground_state": {"method": "r²SCAN+U", "program": "dft", "energy_above_hull_meV_per_atom": 27, "magnetic_order": "ferromagnetic"}, "notes_on_the_results": {"notes": ["The force constants were fitted to the forces in 140 randomly displaced supercells, without the long-range forces of Born charges, which couldn't be calculated.", "The conductivity would be 6% higher without four-phonon scattering, and unchanged in the relaxation-time approximation.", "Our own correction for the longest sound waves, which phono3py's mesh samples poorly, gives 12% of the conductivity.", "The grains' walls are taken to scatter every phonon. The conductivity in grains includes 0.33 W/(m K) of tunnelling, which was calculated again with the walls' scattering added to the modes' widths. The values by axis within one grain include tunnelling.", "Tunnelling isn't calculated again for the mean values without four-phonon scattering and with one isotope of each element, but is held at 0.33 W/(m K).", "By the fitted force constants, the lowest optical mode at Γ is 177 cm⁻¹, moving the atoms mostly along c, with 84% of its kinetic energy on Ni (38% on Ni3 and 36% on Ni2); and the lowest mode of the waves that double the cell, at q = (0, 0, 3/2), is 120 cm⁻¹, moving the atoms mostly perpendicular to c, with 45% of its kinetic energy on Pd, 30% on Ni (21% on Ni1) and 25% on O (14% on O1 and 11% on O2). A mode can be low because its atoms are heavy, so these shares needn't show which atom is held most loosely.", "A separate calculation of its harmonic spectrum, by frozen waves, found no imaginary mode at its own wavevectors.", "The remaining notes are on the crystal's structure and ground state.", "The gap depends on the magnetic order: on the k-points of the final runs in r²SCAN+U, an order with opposed spins at +1.2 meV per Ni has a gap about 0.3 eV wider than the given order's."]}, "run_times": {"this_property": ["Drawing of randomly displaced supercells: 1 s on 4 vCPUs (Intel Xeon).", "r²SCAN+U single point, 146 runs (spin-polarised): from 22 s (30 atoms, 50 k-points) to 2.6 min (50 atoms, 98 k-points) on 16 vCPUs (AMD EPYC), summing to 2.5 h.", "PBEsol+U single point, 8 runs (10 atoms, spin-polarised): from 5 s (4×4×4 k-mesh, light settings) to 21 s (98 k-points) on 4 vCPUs (AMD EPYC), summing to 1.9 min.", "PBEsol+U single point (10 atoms, 10×10×10 k-mesh, spin-polarised): 14 s on 16 vCPUs (AMD EPYC).", "PBEsol+U search for the lowest filling of the orbitals, 2 runs (10 atoms, 3×3×3 k-mesh, spin-polarised, light settings): 5 to 16 s each on 4 vCPUs (AMD EPYC).", "PBEsol+U relaxation, 2 runs (10 atoms, spin-polarised): 13 s (6×6×6 k-mesh, 7 steps) and 14 s (432 k-points, 4 steps) on 16 vCPUs (AMD EPYC).", "PBEsol+U single point with band energies, 6 runs (10 atoms, 10×10×10 k-mesh, spin-polarised): from 19 s (bands at 75 k-points) to 43 s (bands at 671 k-points) on 16 vCPUs (AMD EPYC), summing to 2.8 min.", "phono3py and FourPhonon, phonon Boltzmann transport with three-phonon scattering and randomly sampled four-phonon processes, after a fit of force constants to given forces (10 atoms, 1,089 three-phonon q-points): 4.8 min on 16 vCPUs (AMD EPYC).", "Together these used 43 vCPU-hours."]}}